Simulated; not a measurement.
{"formula": "Ca2TiSnSi2O10", "space_group": "P-1", "property": "point defect", "of": {"defect": "Al on Sn's site"}, "method": {"name": "HSE06 supercell at one k-point, with the atoms held where r²SCAN left them after a search in PBEsol, and corrected for its size", "program": "VASP 6.6.1, with our DFT code for the band gap and the permittivities, and pydefect 0.10.1 for the correction"}, "notes": ["Charges from +1 to −1 were calculated, in a supercell of 80 atoms whose images lie 10.1 Å apart. There, at one mean-value k-point, away from Γ, VASP relaxed nine defect structures with PBEsol, and then, with r²SCAN, the best at each charge that the defect held. A relaxation stops, often at its first step in the second functional, once it is predicted to gain under 4 meV more in the first or 8 meV in the second, and that gain is counted. One that runs out of steps may have up to 50 meV left. The size correction (after Kumagai and Oba) uses a static permittivity of 11 to 21 by axis.", "VASP then ran HSE06 on three of the defect's structures and on the perfect cell, with the atoms held. Those are the states that were stable in r²SCAN or might become so, and the hybrid hasn't tested any other charge. The valence-band top is the perfect cell's highest level, moved by r²SCAN's step from its k-point to the true top, and the gap of 5.0 eV is HSE06's by our DFT code. These values leave out spin–orbit coupling, which hardly changes the ground state's gap.", "This Al has no valence electron left to give once the defect's charge is −1, so at +1 the further holes are on the host's atoms. Only the nearest neighbours are listed, so longer bonds may be left out.", "The remaining notes are on the crystal's structure and ground state.", "In a wide-gap oxide of Ti, V, Nb, Ta, Mo or W, the gap in r²SCAN is typically 0 to 15% below the measured edge of absorption, by our tests."], "caution": "Some of these results are doubtful; see the notes after them.", "structure": {"cell": {"a": 5.462, "b": 5.534, "c": 7.132, "alpha": 104.47, "beta": 103.35, "gamma": 106.02}, "sites": [["Ca", "2i", 0.3334, 0.6666, 0.2245], ["Ti", "1a", 0, 0, 0], ["Sn", "1b", 0, 0, 0.5], ["Si", "2i", 0.3211, 0.6837, 0.7513], ["O", "2i", 0.0799, 0.9243, 0.2405], ["O", "2i", 0.1001, 0.6843, 0.8735], ["O", "2i", 0.2682, 0.3871, 0.5994], ["O", "2i", 0.3222, 0.8879, 0.6206], ["O", "2i", 0.386, 0.2418, 0.0783]], "relaxed_in": "r²SCAN", "starting_structure": "a calculated one from the Materials Project"}, "values": {"host_band_gap_eV": 5.05, "stable_charges": [1, 0, -1], "transition_levels": [{"charges": "+1/0", "above_valence_band_eV": 1.15, "below_conduction_band_eV": 3.89}, {"charges": "0/-1", "above_valence_band_eV": 1.36, "below_conduction_band_eV": 3.69}]}, "ground_state": {"method": "r²SCAN", "program": "our DFT code", "energy_above_hull_meV_per_atom": 1, "magnetic_order": "none"}, "notes_on_the_results": {"notes": ["As the Fermi level rises through the gap, the defect's charge goes from +1 to 0, then −1. (+1/0) lies 1.15 eV above the valence-band top and 3.89 eV below the conduction-band bottom. (0/−1) lies 1.36 eV above the valence-band top and 3.69 eV below the conduction-band bottom.", "Counting from the valence-band top, the study from r²SCAN's energies, in the same gap, has (+1/0) at 0.87 eV; (0/−1) at 1.40 eV.", "At a charge of −1, it has 6 O at 1.84 to 2.00 Å, where Sn had 6 O at 1.97 to 2.10 Å. At a charge of 0, with one unpaired electron and 72% of the atoms' spin on one O, it has 6 O at 1.80 to 2.00 Å, where Sn had 6 O at 1.97 to 2.10 Å. At a charge of +1, it has 6 O at 1.76 to 2.05 Å, where Sn had 6 O at 1.97 to 2.10 Å, and lies 0.3 Å off the site, and two O have formed a bond of 1.52 Å.", "At a charge of +1, HSE06 leaves a force of 1.0 eV/Å, net of any in the perfect cell, on an atom, so that state might gain up to some tenths of an eV by relaxing.", "The charge 0 is stable by only 0.11 eV, which is within this method's error, so it may not be stable at all. In the study in r²SCAN, the last hole at a charge of +1 is bound hardly more deeply, if at all, than one that traps itself in the perfect crystal, which gains 1.06 eV with its self-interaction avoided. So it may belong or pass to the host, and that charge may not be stable. In such a compound of Ti, HSE06's gap may be too wide as well as too narrow, and the levels' depths err with it."], "on_the_method": {"known_error": "Only two deep acceptors' levels were checked, which were 0.06 and 0.13 eV deeper than measured."}}, "run_times": {"this_property": ["Our DFT code, r²SCAN single point (16 atoms, 60 k-points): 14 s on 4 vCPUs (Intel Xeon).", "Our DFT code, HSE06 single point with band energies (16 atoms, 36 k-points, bands at 6 k-points): 74 s on 16 vCPUs (AMD EPYC).", "Our DFT code, r²SCAN single point with band energies (16 atoms, 120 k-points, bands at 4 k-points): 10 s on 16 vCPUs (AMD EPYC).", "Our DFT code, r²SCAN DFPT Γ-point phonons, permittivity and Born charges with their ground state (16 atoms, 60 k-points, further k-points of its own for the field's response): 32 s on 16 vCPUs (AMD EPYC).", "pydefect, finite-size charge corrections, 10 runs: 2 to 3 s each on 4 vCPUs (AMD EPYC), summing to 22 s.", "Its runs, timed or not, include those on the perfect crystal, and the semilocal search for the defect's structures."]}}